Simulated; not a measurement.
{"formula": "LiLa2CuO2S2", "space_group": "P-4m2", "property": "effective masses", "method": {"name": "r²SCAN without spin–orbit coupling or phonons, as the bare bands' conductivity masses, averaged over each edge's carriers at 300 K", "program": "The DFT code and BoltzTraP2 26.3.1", "known_error": "In our tests against HSE06 with spin–orbit coupling, r²SCAN's mean masses were 8% off for the electrons of 12 semiconductors and 13% off for the holes of nine, which were mostly too light."}, "notes": ["A carrier's mass is the harmonic mean over directions.", "The distance to the next band is the least at one k-point, among the states within 0.1 eV of the edge.", "The remaining notes are on the crystal's structure and ground state.", "r²SCAN puts Cu's and Ag's filled d levels too high, so such a compound's gap is typically 0.6 to 1.1 eV too narrow, and can close."], "values": {"electron_mass_mₑ": 0.76, "electron_masses_by_direction_mₑ": {"in the ab plane": 0.52, "along c": 14}, "electron_density_of_states_mass_mₑ": 1.2, "effective_density_of_conduction_states_at_300_K_per_cm3": 3.3e+19, "conduction_bottom_at": "Γ", "distance_to_the_next_conduction_band_eV": 0.16, "hole_mass_mₑ": 1.3, "hole_masses_by_direction_mₑ": {"in the ab plane": 0.96, "along c": 6.1}, "hole_density_of_states_mass_mₑ": 2.8, "effective_density_of_valence_states_at_300_K_per_cm3": 1.2e+20, "valence_top_at": "Γ", "distance_to_the_next_valence_band_eV": 0.0}, "structure": {"cell": {"a": 3.998, "c": 8.562}, "sites": [["Li", "1a", 0, 0, 0], ["La", "2g", 0, 0.5, 0.3531], ["Cu", "1b", 0.5, 0.5, 0], ["O", "1c", 0.5, 0.5, 0.5], ["O", "1d", 0, 0, 0.5], ["S", "2g", 0, 0.5, 0.8434]], "relaxed_in": "r²SCAN", "starting_structure": "a calculated one from the Open Quantum Materials Database"}, "ground_state": {"method": "r²SCAN", "program": "dft", "energy_above_hull_meV_per_atom": 0, "magnetic_order": "none"}, "notes_on_the_results": {"notes": ["Two bands meet at the valence top, to within 5 meV."]}, "run_times": {"this_property": ["r²SCAN single point with band energies, 5 runs (8 atoms, 64 k-points): from 3 s (bands at 1 k-point) to 19 s (bands at 168 k-points) on 4 vCPUs (AMD EPYC), summing to 63 s.", "r²SCAN single point with band energies, 2 runs (8 atoms, 64 k-points, bands at 320 k-points): 8 to 11 s each on 16 vCPUs.", "BoltzTraP2, band interpolation and Boltzmann transport (8 atoms, 5 bands, 410 irreducible k-points): 15 s on 4 vCPUs (AMD EPYC).", "Together these used 10 vCPU-minutes."]}}